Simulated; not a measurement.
{"formula": "Tl3NdDy2Te6", "space_group": "C2/m", "property": "effective masses", "method": {"name": "r²SCAN+rVV10 without spin–orbit coupling or phonons, as the bare bands' conductivity masses, averaged over each edge's carriers at 300 K", "program": "Our DFT code and BoltzTraP2 26.3.1", "known_error": "We have no test with 4f electrons in the core, and in our tests against HSE06 with spin–orbit coupling, r²SCAN's mean masses were 8% off for the electrons of 12 semiconductors and 13% off for the holes of nine, which were mostly too light."}, "notes": ["A carrier's mass is the harmonic mean over directions.", "The distance to the next band is the least at one k-point, among the states within 0.1 eV of the edge.", "Spin–orbit coupling on its heavy atoms can change the masses markedly.", "Real 4f levels, which are left out, can lie within the gap, and then take the place of a band edge.", "Coordinates of k are in the reciprocal axes of the conventional cell.", "The remaining notes are on the crystal's structure and ground state.", "Nd and Dy are calculated as trivalent, with their 4f electrons held in the core, so those moments and levels are left out. Their PAW files are pslibrary's, regenerated with an added f projector that was set by agreement with VASP.", "Without spin–orbit coupling, a narrow gap in r²SCAN+rVV10 of a compound of Sb, Te, Hg or Tl can be too wide as well as too narrow.", "With spin–orbit coupling a gap in r²SCAN+rVV10 is usually too narrow, so it needn't be nearer the real one than the gap without.", "The ground state's values with spin–orbit coupling are our DFT code's without it, plus the changes that VASP finds in r²SCAN, since our DFT code can't add it with our PAW files that hold 4f electrons in the core."], "caution": "The crystal's structure or ground state is in some doubt; see the notes after the results.", "values": {"electron_mass_mₑ": 0.59, "electron_masses_by_direction_mₑ": {"along a": 0.39, "along b": 0.43, "normal to the ab plane": 4.5}, "electron_density_of_states_mass_mₑ": 2.5, "effective_density_of_conduction_states_at_300_K_per_cm3": 1e+20, "conduction_bottom_at": "zone-boundary point k = (0.5, 0.5, −0.5)", "distance_to_the_next_conduction_band_eV": 0.07, "hole_mass_mₑ": 0.22, "hole_masses_by_direction_mₑ": {"normal to the ab plane": 0.17, "along b": 0.26, "along a": 0.26}, "hole_density_of_states_mass_mₑ": 0.22, "effective_density_of_valence_states_at_300_K_per_cm3": 2.5e+18, "valence_top_at": "zone-boundary point k = (0, 0, 0.5)", "distance_to_the_next_valence_band_eV": 0.9}, "structure": {"cell": {"a": 7.697, "b": 13.329, "c": 8.481, "beta": 107.6}, "sites": [["Tl", "2a", 0, 0, 0], ["Tl", "4g", 0, 0.3363, 0], ["Nd", "2d", 0, 0.5, 0.5], ["Dy", "4h", 0, 0.1671, 0.5], ["Te", "4i", 0.2305, 0, 0.7161], ["Te", "8j", 0.2437, 0.3293, 0.7188]], "relaxed_in": "r²SCAN+rVV10", "starting_structure": "a calculated one from the Alexandria database"}, "ground_state": {"method": "r²SCAN+rVV10", "program": "our DFT code", "energy_above_hull_meV_per_atom": 2, "magnetic_order_without_4f_moments": "none"}, "notes_on_the_results": {"notes": ["The remaining notes are on the crystal's structure and ground state.", "The ground state's band edges weren't searched for again with spin–orbit coupling, so its gap with that may be too wide."]}, "run_times": {"this_property": ["Our DFT code, r²SCAN+rVV10 single point with band energies, 6 runs (12 atoms, 63 k-points): from 19 s (bands at 52 k-points) to 73 s (bands at 320 k-points) on 16 vCPUs (Intel Xeon), summing to 5.1 min.", "BoltzTraP2, band interpolation and Boltzmann transport (12 atoms, 4 bands, 715 irreducible k-points): 31 s on 4 vCPUs (AMD EPYC).", "Together these used 84 vCPU-minutes."]}}